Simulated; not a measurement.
{"formula": "LaRh3Ga2", "space_group": "P6/mmm", "property": "phonon-limited electrical resistivity", "method": {"name": "An attempt at harmonic phonons and their coupling to the electrons by linear response in r²SCAN, without spin–orbit coupling", "program": "dft", "known_error": "In our tests, several metals that have been made had an imaginary phonon in PBEsol, and of the 48 that didn't, three had one in r²SCAN."}, "values": {"resistivity_300K_microohm_cm": null}, "structure": {"cell": {"a": 5.654, "c": 3.79}, "sites": [["La", "1a", 0, 0, 0], ["Rh", "3g", 0.5, 0, 0.5], ["Ga", "2c", "1/3", "2/3", 0]], "relaxed_in": "r²SCAN", "starting_structure": "a calculated one from the Materials Project"}, "ground_state": {"method": "r²SCAN", "program": "dft", "energy_above_hull_meV_per_atom": 0, "magnetic_order": "none"}, "notes_on_the_results": {"notes": ["No value is given. Its phonons are real at the calculated wavevectors but come out imaginary between them, as they do in a crystal that is nearly unstable, or on a mesh that is too coarse. One such is 3.0i meV, which may be a real instability or the interpolation's fault. There were 3 runs, in which the phonons' mesh, the k-points and the Fermi surface's mesh stood for supercells of the following widths. At 11, 34 and 90 Å, some phonons came out imaginary between the calculated wavevectors. At 15, 30 and 121 Å, the same happened. At 17, 34 and 102 Å, the same happened. No larger mesh was tried, by our limits on a calculation's memory and time."]}, "run_times": {"this_property": ["r²SCAN single point, 2 runs (6 atoms): 6 s (96 k-points) and 13 s (1,053 k-points) on 4 vCPUs (Intel Xeon).", "r²SCAN relaxation (6 atoms, 490 k-points, 5 steps): 15 s on 4 vCPUs (Intel Xeon).", "r²SCAN relaxation (6 atoms, 1,053 k-points, 4 steps): 4 s on 16 vCPUs (AMD EPYC).", "r²SCAN DFPT electron–phonon coupling with its ground state, Boltzmann resistivity and Eliashberg equations, completed despite an imaginary phonon (6 atoms, 324 k-points, 12-point q-mesh, 6,144-point fine k- and q-mesh): 8.0 min on 16 vCPUs (AMD EPYC).", "r²SCAN DFPT electron–phonon coupling with its ground state, Boltzmann resistivity and Eliashberg equations, completed despite an imaginary phonon, 2 runs (6 atoms): 8.2 min (360 k-points, 45-point q-mesh, 9,720-point fine k- and q-mesh) and 13 min (288 k-points, 36-point q-mesh, 18,432-point fine k- and q-mesh) on 60 vCPUs (Intel Xeon).", "Together these used 23 vCPU-hours."]}}